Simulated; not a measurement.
{"formula": "ZnIn2SnO6", "space_group": "R3", "property": "barrier to an ion's migration", "of": {"ion": "Zn", "charge": 2, "mechanism": "vacancy", "path": "the easiest that leads in all three directions"}, "method": {"name": "r²SCAN in a supercell, on paths from nudged elastic bands in the learned potential PET-MAD", "program": "The DFT code, with UPET 0.3.1 and ASE 3.30 for the paths", "known_error": "For doubly charged ions in crystals without moments we have compared only four barriers with measurements, which plain r²SCAN missed by 0.1 to 0.3 eV, three of them too low; the highest of those barriers is about 2.7 eV."}, "notes": ["The barrier is the least energy, above the lowest form of one isolated vacancy, at which the hops that were found join into one network in three directions. The energy to make the vacancy, its binding to other defects, and zero-point motion are left out.", "The supercell has 80 atoms and repeats every 10.8 Å, with the crystal's lattice held. The vacancy is made by removing Zn²⁺, against a uniform background charge, so no polaron goes with it.", "The potential's own figures and the size corrections come from structures that the learned potential PET-MAD relaxed and DFT didn't. The potential was trained on r²SCAN, and has no notion of charge.", "Each energy has its own size correction, for the strain between the defect and its periodic copies, which the potential finds in a cell of 320 atoms. By a sum over point charges, the charge's interaction with its copies makes the barrier too high by about 0.7 eV divided by the static permittivity, which wasn't calculated.", "The search follows a limited number of forms and hops, and can miss a lower path.", "Fixed settings of the search for hops, unless a run says otherwise: BFGS relaxes the defect's forms to 0.015 eV/Å or for 150 steps, whichever comes first. Each hop is first relaxed halfway along, in up to 5 of the roomiest ways past the atoms in between. Only hops that may bear on a barrier, and a few more, get a band, by one of those ways. Another way gets one only if its middle lies below that band's top, so a lower way can be missed. A band starts with 5 to 9 images between its ends, and has springs of 1 eV/Å² and the improved tangent. FIRE moves it to 0.3 eV/Å or for 25 steps, and then, with its top image climbing and looser limits for the others, to 0.04 eV/Å or for 80 steps. A band that passes a resting place is split there. A top image that hasn't settled is then moved on its own, by BFGS. A hop is given up if its ends relax to other places, if over 0.12 eV/Å is left on its top image, or if an atom jumps over 2.2 Å between images. In a larger cell BFGS relaxes each form and saddle to 0.01 eV/Å or for 110 steps, with a saddle kept from moving along its unstable mode, or along its band if none is found. It counts as lost there if its fastest atom's distance to one of its 4 nearest neighbours changes by over 0.3 Å. Any band still running 120 minutes into the search is stopped, and so is any relaxation at 180 minutes.", "Fixed settings of the denser bands in PET-MAD: up to 12 hops that still have no saddle, and may decide the easiest path or the barrier that was asked for, get such bands from two starts, and keep the lower. Those have 7 to 35 images between their ends, whatever number the run has set, and springs of 5 eV/Å². FIRE moves them whole for up to 250 steps, and only then do their top images climb, by BFGS. They are given up 220 minutes into the search, and in this potential the search's other two limits on time are 180 minutes longer than usual.", "Fixed settings of DFT's correction of a hop: it takes up to 10 quasi-Newton steps, which start from the potential's force constants and move no atom over 0.2 Å. They end once the next is predicted to change the energy by under 0.02 eV, or 0.06 after the last that is allowed, and that change is added. A saddle whose first forces reach 0.15 eV/Å (rms) is also tested by a step off it, if any step is left.", "The values leave out spin–orbit coupling.", "The remaining notes are on the crystal's structure and ground state.", "The gap of an oxide of Zn, Cd, In or tetravalent Sn in r²SCAN is often half the real one."], "caution": "Some of these results are doubtful; see the notes after them.", "values": {"barrier_in_all_three_directions_eV": 5.79, "hops_calculated_in_DFT": [{"between": "two Zn sites", "length_Å": 7.85, "direction": "along ⟨2 −2 1⟩", "saddle_above_the_lowest_form_eV": 5.79}], "neighbours_of_the_moving_ion": {"at_the_limiting_saddle": "4 O at 1.81 to 2.06 Å and 2 In at 2.49 to 2.53 Å", "nearest_other_atom_there": "Sn at 2.57 Å", "nearest_O_there_had_they_not_moved": "1.51 to 2.22 Å", "nearest_O_when_it_is_on_its_lattice_site": "6 at 2.03 to 2.31 Å"}, "size_correction_in_the_barrier_eV": -0.06, "by_the_learned_potential_alone": {"barrier_in_all_three_directions_eV": 5.8, "energies_along_the_limiting_hop_without_size_correction_eV": [0.0, 1.32, 4.55, 5.86, 3.53, 3.72, 4.66, 4.76, 3.92, 2.98, 0.0], "limiting_hop_bows_by_Å": 3.2}}, "structure": {"cell": {"a": 5.398, "c": 14.326}, "sites": [["Zn", "3a", 0, 0, 0], ["In", "3a", 0, 0, 0.2199], ["In", "3a", 0, 0, 0.7235], ["Sn", "3a", 0, 0, 0.5121], ["O", "9b", 0.012, 0.7118, 0.6112], ["O", "9b", 0.0198, 0.3137, 0.1135]], "relaxed_in": "r²SCAN", "starting_structure": "a calculated one from the Alexandria database"}, "ground_state": {"method": "r²SCAN", "program": "dft", "energy_above_hull_meV_per_atom": 40, "magnetic_order": "none"}, "notes_on_the_results": {"notes": ["The search tries no hop longer than 8.3 Å, and the 5.79 eV hop is nearly that long, so it may have missed a lower path. As the potential relaxes it, the path of the 5.79 eV hop bows 3.2 Å, so there may be other ways between its ends, which weren't followed.", "In the potential, and before any correction for the cell's size, the limiting hop has a resting place on the way, 2.33 eV below the saddle.", "On the potential's vacancy and saddle, r²SCAN found forces of 0.08 eV/Å (rms). Relaxing them in r²SCAN moved atoms by up to 0.05 Å. That took 1 step for the vacancy and 1 step for the saddle.", "Of 3 candidate hops, the potential has a finished band for 2. The search dropped 1 of the 3 beforehand, for lying over about 5 eV halfway or for sliding to another resting place. With no correction for the cell's size, it has the limiting hop's top at 5.86 eV. The lowest hop that this calculation left to the potential is one of 5.40 Å along a, with its top at 3.71 eV.", "The easiest path, which crosses the crystal in the ab plane, takes 3.44 eV, by a calculation that rests partly on structures which only the potential relaxed.", "The potential's own barrier is rough, as any over 3 eV is, since a potential learns few cells that are so squeezed.", "In the supercell the potential has 3.71 eV for the saddle that limits its own easiest path, and on the same structures, with no atom moved, a second potential, PET-OMat, has 3.63 eV."]}, "run_times": {"this_property": ["The learned potential PET-MAD, relaxations and nudged elastic bands for a vacancy's hops, then single points of the smaller cell in PET-OMat (79 atoms, at least 2 paths, minima and saddles relaxed again with 319 atoms): 37 min on 16 vCPUs (AMD EPYC).", "The learned potential PET-MAD, finite-difference Hessian to precondition DFT's steps, 2 runs (79 atoms): 69 to 81 s each on 4 vCPUs (AMD EPYC).", "r²SCAN single point, 4 runs (79 atoms, 1 k-point, charged cell): 16 to 27 s each on 4 vCPUs (AMD EPYC), summing to 87 s.", "Together these used 10 vCPU-hours."]}}